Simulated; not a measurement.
{"formula": "C18H12Br2", "space_group": "P2_1/c", "property": "effective masses", "method": {"name": "r²SCAN+rVV10 without spin–orbit coupling or phonons, as the bare bands' conductivity masses, averaged over each edge's carriers at 300 K", "program": "The DFT code and BoltzTraP2 26.3.1"}, "notes": ["A carrier's mass is the harmonic mean over directions.", "The distance to the next band is the least at one k-point, among the states within 0.1 eV of the edge.", "Coordinates of k are in the reciprocal axes of the conventional cell."], "caution": "Some of these results are doubtful; see the notes after them.", "structure": {"cell": {"a": 5.23, "b": 17.212, "c": 8.787, "beta": 121.05}, "sites": [["C", "4e", 0.0034, 0.0012, 0.084], ["C", "4e", 0.1938, 0.5553, 0.4232], ["C", "4e", 0.2212, 0.5558, 0.701], ["C", "4e", 0.2569, 0.58, 0.2845], ["C", "4e", 0.3207, 0.5807, 0.8723], ["C", "4e", 0.3392, 0.5896, 0.602], ["C", "4e", 0.351, 0.171, 0.6521], ["C", "4e", 0.4443, 0.1469, 0.8248], ["C", "4e", 0.4631, 0.1393, 0.5532], ["H", "4e", 0.1336, 0.5451, 0.1647], ["H", "4e", 0.1948, 0.6411, 0.2491], ["H", "4e", 0.2337, 0.5561, 0.9499], ["H", "4e", 0.3513, 0.1728, 0.8982], ["H", "4e", 0.386, 0.16, 0.4199], ["H", "4e", 0.4955, 0.5761, 0.3322], ["Br", "4e", 0.0625, 0.248, 0.051]], "relaxed_in": "r²SCAN+rVV10", "starting_structure": "a measured one from the Crystallography Open Database"}, "values": {"electron_mass_mₑ": 1.8, "electron_masses_by_direction_mₑ": {"along a": 0.82, "normal to the ab plane": 3.3, "along b": 7.0}, "electron_density_of_states_mass_mₑ": 3.2, "effective_density_of_conduction_states_at_300_K_per_cm3": 1.5e+20, "conduction_bottom_at": "near k = (0.49, 0, −0.59)", "distance_to_the_next_conduction_band_eV": 0.0, "hole_mass_mₑ": 4.6, "hole_masses_by_direction_mₑ": {"at 7° from a": 2.4, "along b": 7.0, "at 7° from the normal to the ab plane": 11}, "hole_density_of_states_mass_mₑ": 5.5, "effective_density_of_valence_states_at_300_K_per_cm3": 3.3e+20, "valence_top_at": "near k = (0.47, 0, −0.69)", "distance_to_the_next_valence_band_eV": 0.0}, "ground_state": {"method": "r²SCAN+rVV10", "program": "dft", "energy_above_hull_meV_per_atom": 167, "magnetic_order": "none"}, "notes_on_the_results": {"notes": ["The remaining notes are on the crystal's structure and ground state.", "In our tests on crystals of molecules, so narrow a gap in r²SCAN+rVV10 was typically 25 to 40% narrower than HSE06's, which may itself be too narrow."], "on_the_method": {"known_error": "We have no test on crystals of molecules or on bands as narrow as its holes', whose masses depend strongly on the functional, and whose real carriers often hop as small polarons."}}, "run_times": {"this_property": ["r²SCAN+rVV10 single point with band energies, 6 runs (64 atoms, 18 k-points): from 19 s (bands at 32 k-points) to 1.9 min (bands at 320 k-points) on 16 vCPUs (Intel Xeon), summing to 6.8 min.", "BoltzTraP2, band interpolation and Boltzmann transport (64 atoms, 6 bands, 376 irreducible k-points): 5 s on 4 vCPUs (AMD EPYC).", "Together these used 1.8 vCPU-hours."]}}